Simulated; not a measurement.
{"material": "TaB", "structure_type": "space group Cmcm", "space_group": "Cmcm (63)", "method": "Plane-wave PAW DFT, on a perfect, fully ordered crystal. r²SCAN, PBEsol and RPBE each relaxed it at 0 K within its space group, and searched its primitive cell for a lower electronic or magnetic state. Each keeps its own lattice. The main method is r²SCAN, whose lattice and moments any further method takes, with no such search. Spin–orbit coupling is left out unless it's named. Each film or square line is a flawless single crystal at 295 K, with the bulk's bands, and with walls that are assumed to scatter every electron diffusely. Grain boundaries, liners, surface states and confinement are left out, so the narrowest widths only show that model's limit. It's solved in the relaxation-time approximation, in which each state takes the transport time of the nearest patch of the Fermi surface in the bulk's full Boltzmann solution for scattering by phonons. A mean is over 192 evenly spread orientations, as for long grains in series.", "lab_check": "This model passed its lab check on elemental metals' films. With diffuse faces the main method differed from 16 measured rises in resistivity of thin single-crystal films, of 6 elemental metals and nearly all from one laboratory, by 39% on average (12 too low), where our limit for passing is 50%, and gave about half of the one magnet's. It differed from 12 less certain values by a factor of 1.5 on average. An earlier study of this model missed a stricter limit on more films. Lines are unchecked. No compound has a firm check.", "conventional_cell_by_method": {"r²SCAN": {"a_A": 3.2774, "b_A": 8.6827, "c_A": 3.1545}, "PBEsol": {"a_A": 3.2642, "b_A": 8.6468, "c_A": 3.1444}, "RPBE": {"a_A": 3.3084, "b_A": 8.7592, "c_A": 3.1794}}, "primitive_cell_in_r²SCAN": {"vectors_A": [[1.6387, -4.3414, 0.0], [1.6387, 4.3414, 0.0], [0.0, 0.0, 3.1545]], "fractional_sites": [["Ta", 0.8546, 0.1454, 0.25], ["Ta", 0.1454, 0.8546, 0.75], ["B", 0.56, 0.44, 0.25], ["B", 0.44, 0.56, 0.75]]}, "largest_difference_from_a_fuller_solution_on_the_Cartesian_axes_at_5_to_20_nm_percent": {"r²SCAN": 0.8, "PBEsol": 0.8, "RPBE": 0.8, "r²SCAN with spin–orbit coupling": 0.9}, "widths_nm": [2, 3, 4, 5, 7, 10, 15, 20, 30, 50], "mean_resistivity_uohm_cm": {"r²SCAN": {"bulk": 9.11, "film": [39.5, 30.7, 25.9, 22.9, 19.3, 16.4, 14.0, 12.8, 11.5, 10.5], "line": [81.6, 58.0, 46.0, 38.8, 30.4, 24.0, 19.0, 16.4, 13.9, 11.9]}, "PBEsol": {"bulk": 8.58, "film": [38.0, 29.4, 24.8, 22.0, 18.5, 15.7, 13.4, 12.2, 10.9, 9.93], "line": [79.0, 56.1, 44.4, 37.4, 29.2, 23.1, 18.2, 15.7, 13.2, 11.3]}, "RPBE": {"bulk": 9.79, "film": [40.7, 31.7, 26.9, 23.8, 20.1, 17.2, 14.8, 13.5, 12.2, 11.2], "line": [82.9, 59.1, 47.0, 39.7, 31.2, 24.8, 19.7, 17.1, 14.6, 12.5]}, "r²SCAN with spin–orbit coupling": {"bulk": 11.2, "film": [46.8, 36.5, 30.9, 27.4, 23.1, 19.8, 17.0, 15.5, 14.0, 12.8], "line": [95.4, 67.9, 54.1, 45.7, 35.9, 28.5, 22.7, 19.7, 16.8, 14.4]}}, "least_and_most_of_the_orientations_tried_in_r²SCAN_uohm_cm": {"film": {"5 nm": [17.8, 34.6], "10 nm": [13.4, 24.0], "20 nm": [10.8, 17.9]}, "line": {"5 nm": [30.1, 60.0], "10 nm": [19.4, 35.7], "20 nm": [13.7, 23.3]}}, "by_top_face_in_r²SCAN_uohm_cm": {"(001), with the current along [100]": {"film": {"5 nm": 34.6, "10 nm": 24.0, "20 nm": 17.9}, "line": {"5 nm": 59.9, "10 nm": 35.6, "20 nm": 23.3}}, "(001), with the current at right angles to [100]": {"film": {"5 nm": 20.3, "10 nm": 14.6, "20 nm": 11.3}, "line": {"5 nm": 30.1, "10 nm": 19.4, "20 nm": 13.8}}, "(100), with the current along [001]": {"film": {"5 nm": 20.8, "10 nm": 14.7, "20 nm": 11.2}, "line": {"5 nm": 33.7, "10 nm": 20.9, "20 nm": 14.3}}, "(100), with the current at right angles to [001]": {"film": {"5 nm": 18.1, "10 nm": 13.4, "20 nm": 10.8}, "line": {"5 nm": 30.2, "10 nm": 19.4, "20 nm": 13.8}}, "(010), with the current along [001]": {"film": {"5 nm": 20.0, "10 nm": 14.3, "20 nm": 11.1}, "line": {"5 nm": 33.7, "10 nm": 20.9, "20 nm": 14.3}}, "(010), with the current at right angles to [001]": {"film": {"5 nm": 32.2, "10 nm": 22.5, "20 nm": 17.1}, "line": {"5 nm": 59.9, "10 nm": 35.6, "20 nm": 23.3}}, "(110), with the current along [001]": {"film": {"5 nm": 20.5, "10 nm": 14.4, "20 nm": 11.1}, "line": {"5 nm": 33.7, "10 nm": 20.9, "20 nm": 14.2}}, "(110), with the current at right angles to [001]": {"film": {"5 nm": 20.3, "10 nm": 14.6, "20 nm": 11.5}, "line": {"5 nm": 35.2, "10 nm": 21.9, "20 nm": 15.1}}, "(101), with the current along [10-1]": {"film": {"5 nm": 22.0, "10 nm": 16.1, "20 nm": 12.9}, "line": {"5 nm": 40.1, "10 nm": 25.1, "20 nm": 17.3}}, "(101), with the current at right angles to [10-1]": {"film": {"5 nm": 18.2, "10 nm": 13.5, "20 nm": 10.8}, "line": {"5 nm": 30.1, "10 nm": 19.4, "20 nm": 13.7}}, "(011), with the current along [100]": {"film": {"5 nm": 34.3, "10 nm": 23.7, "20 nm": 17.7}, "line": {"5 nm": 60.0, "10 nm": 35.7, "20 nm": 23.3}}, "(011), with the current at right angles to [100]": {"film": {"5 nm": 20.5, "10 nm": 14.6, "20 nm": 11.3}, "line": {"5 nm": 31.6, "10 nm": 19.9, "20 nm": 13.9}}, "(111), with the current along [10-1]": {"film": {"5 nm": 22.2, "10 nm": 16.3, "20 nm": 13.0}, "line": {"5 nm": 40.1, "10 nm": 25.1, "20 nm": 17.3}}, "(111), with the current at right angles to [10-1]": {"film": {"5 nm": 19.5, "10 nm": 14.2, "20 nm": 11.2}, "line": {"5 nm": 31.8, "10 nm": 20.2, "20 nm": 14.1}}}, "mean_resistivity_of_a_10_nm_line": {"range_across_methods_as_percent_of_their_mean": 22.0, "over_copper's_in_the_same_functional": {"r²SCAN": 2.96, "PBEsol": 2.87, "RPBE": 2.86, "r²SCAN with spin–orbit coupling": 3.51}}, "mean_resistivity_of_a_5_nm_line": {"range_across_methods_as_percent_of_their_mean": 20.0, "over_copper's_in_the_same_functional": {"r²SCAN": 2.67, "PBEsol": 2.6, "RPBE": 2.57, "r²SCAN with spin–orbit coupling": 3.15}}, "run_times": ["r²SCAN relaxation of the crystal, with a search for lower electronic states, in the DFT code (4 atoms): 129 s on 32 vCPUs (AMD EPYC 9755).", "PBEsol relaxation of the crystal, with a search for lower electronic states, in the DFT code (4 atoms): 47 s on 32 vCPUs (AMD EPYC).", "RPBE relaxation of the crystal, with a search for lower electronic states, in the DFT code (4 atoms): 280 s on 32 vCPUs (Intel Xeon).", "r²SCAN phonons and phonon-limited resistivity, in the DFT code (4 atoms): 158 s on one H100.", "PBEsol phonons and phonon-limited resistivity, in the DFT code (4 atoms): 850 s on 32 vCPUs (AMD EPYC).", "RPBE phonons and phonon-limited resistivity, in the DFT code (4 atoms): 1,277 s on 32 vCPUs (Intel Xeon).", "r²SCAN with spin–orbit coupling phonons and phonon-limited resistivity, in the DFT code (4 atoms): 12,963 s on 32 vCPUs (Intel Xeon)."]}